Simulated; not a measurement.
{"step": "Rh(Me-amd)(CO)2* → Rh(Me-amd)(CO)* + CO*", "abbreviations": {"Me-amd": "N,N'-dimethylacetamidinate, C4H9N2"}, "face": "RhAl(110)", "about": "Part of a network of reactions for the thermal atomic layer deposition of RhAl on itself. The slab was cut from the crystal at rev-vdW-DF2's lattice (a = 2.990 Å), and is 6.4 Å thick, with its lowest 50% of atoms held and Al and Rh outermost. In rev-vdW-DF2 it had the lowest surface energy of 8 endings of 5 low-index faces that aren't polar, each in its smallest cell, at chemical potentials midway between those of the film's equilibria with its two neighbouring solids. In rev-vdW-DF2's tests of this slab with Cl, CO and an adatom, a finer k-mesh than the energies' moved an energy of adsorption by up to 0.04 eV (2.3%), a wider cell (where the site was the same) by 0.009 eV (0.5%), and more held layers by 0.06 eV (3.7%), where the percentages are of those energies' mean size.", "method": "Plane-wave PAW DFT in our DFT code. rev-vdW-DF2 made the structures and vibrations, from starts that learned potentials proposed, and r²SCAN+rVV10, optB88-vdW and RPBE are single points on those structures. optB88-vdW is close kin to rev-vdW-DF2, so their agreement shows little, and RPBE has no dispersion, so it binds large fragments too weakly. A star marks what is adsorbed. Each fragment is alone in its cell on a clean face, where a film that grows is crowded and rough. Energies are electronic, with no zero-point energy unless they say so. The slab is Al56Rh56, with its lowest 56 atoms held, in a cell of 1.77 nm² by 25 Å, with a dipole correction. Its k-mesh is 2×2 shifted for structures and 2×2 shifted for energies, which are extrapolated from a Gaussian smearing of 0.2 eV. Each energy had a search for lower electronic states. rev-vdW-DF2's also tested for a magnet, and the other methods have spin only where it found one. Wavenumbers are with the slab held still, so by the reduced mass the stretch of a bond to one of its atoms is too low, by up to about half where that atom is much the lighter. Reactants and products are each at their lowest found, and apart, from runs that aren't among those timed here. For a metal complex that any cycle doses, a whole silane, H2, O2, O3 and N2O, that is only among the forms in which it lands from the gas. Free molecules and solids were relaxed in rev-vdW-DF2 too, in cells and meshes of their own, and each method has one cutoff for them and the slab. Atoms count as bonded within 1.22 times the sum of their covalent radii plus 0.1 Å, and hollows of different stacking aren't told apart.", "search": "The learned potential PET-MAD began 18 scans and 40 guesses with the bonds half made, and refined the lowest, which it also tried at 24 other places. Another learned potential climbed from 32 copies of the lowest tops. DFT tried 3 of the lowest paths, and a lower one may exist. Moves between sites and conformers are taken to be faster than the step. One calculator jumped between all these structures, which is the likely cause of any warning on its trajectory's energy.", "known_errors": ["Against 15 barriers of small molecules on Ru, Rh, Ir and NiAl, derived from measurements (three are those of functionals that match molecular beams, one of them RPBE), the mean absolute error was 0.41 eV (46% of the mean size) in rev-vdW-DF2, 0.50 (55%) in r²SCAN+rVV10, 0.35 (39%) in optB88-vdW and 0.16 (18%) in RPBE. On average rev-vdW-DF2 put the 7 from the gas 0.56 eV (77%) too low, the 5 splittings on the surface 0.29 eV (31%) too low and the 3 recombinations 0.28 eV (22%) too high. In rev-vdW-DF2, 29 differences between them of over 0.2 eV (0.87 on average) were 58% off, and 86% had the right sign. So rev-vdW-DF2 missed our pass mark (0.2 eV and 25%, with differences under 50% off and 85% right in sign). RPBE met it. Trends between faces are barely tested. No measured case had a halogen, a precursor or a large ligand, or was on Mo or a silicide.", "In all 26 whole reactions that were checked against tabulated enthalpies (of metal halides, carbonyls and RuO₄), all four methods put the way from the gaseous precursor to the film too far uphill, by a mean 1.6 to 1.9 eV a molecule (47% to 57% of the mean size). Their spread doesn't show this error, and how it's shared among the steps is unknown.", "A random 162 steps were searched again on PET-MAD alone, about three times as hard and from another seed. In rev-vdW-DF2 its top was over 0.1 eV lower (about 14% of a typical barrier) in 24, and that much higher in 11. Only 10 of the lower ones were converged saddles that lead to the products, and those were at most 0.5 eV lower.", "As a test of the program alone, VASP made r²SCAN+rVV10 single points on the same structures for 1099 steps of smaller fragments without spin. Its barriers differed from our DFT code's by a mean 0.004 eV (0.6% of their mean size), and by at most 0.03."], "outcome": "The top is a saddle that was converged on DFT's forces, with a negative curvature along its mode. DFT relaxations from its two sides gave the structures before and after it. Those could stop at 0.05 eV/Å, so either may be a shelf and no true minimum.", "top_above_the_reactants_eV": {"optB88-vdW": 0.56, "RPBE": 0.25}, "top_above_the_free_molecule_eV": {"r²SCAN+rVV10": -2.89, "optB88-vdW": -2.49, "RPBE": -0.75, "signs": "agree"}, "reaction_energy_eV": {"rev-vdW-DF2": -0.73, "r²SCAN+rVV10": -0.8, "optB88-vdW": -0.68, "RPBE": -0.7, "range": "0.12 eV, 16% of their mean size (0.12 eV without RPBE)", "signs": "agree"}, "rates": {"about": "By transition-state theory, at kT/h over the highest in free energy of the top and the two sides, with no tunnelling, diffusion or count of equivalent paths. Where two fragments meet, a constant is per site, and is to be multiplied by both coverages. The adsorbate's atoms vibrate harmonically on a rigid slab, with imaginary modes and those under 50 cm⁻¹ raised to that, which understates the entropy of what is loosely bound.", "°C": [200, 300, 400], "forward": {"rev-vdW-DF2_zero_point_change_to_the_top_eV": -0.05, "rev-vdW-DF2_prefactor_over_the_top_at_300_°C_per_s": "3.0e+13", "log10_rate_constant_per_s": {"rev-vdW-DF2": [8.4, 9.3, 10.0], "r²SCAN+rVV10": [8.3, 9.3, 9.9], "optB88-vdW": [8.0, 9.0, 9.7], "RPBE": [11.3, 11.7, 12.0], "range": [3.3, 2.7, 2.3], "range_without_RPBE": [0.4, 0.3, 0.3]}}, "backward": {"rev-vdW-DF2_zero_point_change_to_the_top_eV": -0.06, "rev-vdW-DF2_prefactor_over_the_top_at_300_°C_per_s": "2.3e+13", "log10_rate_constant_per_s": {"rev-vdW-DF2": [0.6, 2.8, 4.4], "r²SCAN+rVV10": [-0.2, 2.2, 3.9], "optB88-vdW": [0.8, 3.1, 4.6], "RPBE": [3.9, 5.6, 6.8], "range": [4.1, 3.4, 2.9], "range_without_RPBE": [1.0, 0.9, 0.7]}}, "from_the_gas": {"about": "Of an ideal gas that is trapped at every collision, and then either leaves or takes this step, on 15 sites a nm².", "collisions_per_site_and_s_at_10_Pa": [5200.0, 4700.0, 4300.0], "log10_chance_per_collision": {"rev-vdW-DF2": [0.0, 0.0, 0.0], "r²SCAN+rVV10": [0.0, 0.0, 0.0], "optB88-vdW": [0.0, 0.0, 0.0], "RPBE": [0.0, -0.3, -1.0], "range": [0.0, 0.3, 1.0], "range_without_RPBE": [0.0, 0.0, 0.0]}}}, "in_rev-vdW-DF2": {"apart": {"Rh(Me-amd)(CO)2*": "Rh to 2 Al and 2 Rh; N to 1 Al; N to 1 Rh; C to 1 Rh", "Rh(Me-amd)(CO)*": "Rh to 2 Al and 2 Rh; N to 1 Rh (×2); C to 1 Rh", "CO*": "C to 1 Rh"}, "along_the_path": {"before": {"eV_against_the_top_on_the_structures_mesh": -0.31, "parting_Rh1–C19_Å": 2.06, "bonded": "Rh to 1 Al and 2 Rh; C to 1 Rh (×2)"}, "top": {"eV_against_the_top_on_the_structures_mesh": 0.0, "parting_Rh1–C19_Å": 2.89, "bonded": "Rh to 2 Al and 1 Rh; C to 1 Rh (×2)"}, "after": {"eV_against_the_top_on_the_structures_mesh": -0.3, "parting_Rh1–C19_Å": 3.77, "bonded": "Rh to 2 Al and 2 Rh; C to 1 Rh (×2)"}}, "at_the_top": {"bonds_to_the_slab_Å": {"Rh1–Al(s)": [2.41, 3.08], "Rh1–Rh(s)": [2.68], "C17–Rh(s)": [2.02], "C19–Rh(s)": [1.88]}, "own_bonds_Å": {"Rh1–N6": 2.08, "C2–N6": 1.44, "Rh1–C7": 2.49, "N6–C7": 1.34, "C7–C8": 1.49, "Rh1–N12": 2.06, "C7–N12": 1.34, "N12–C13": 1.44, "Rh1–C17": 1.98, "C17–O18": 1.18, "C19–O20": 1.16}, "bader_charge_e": -0.69, "bader_charges_e": {"Rh1": 0.06, "C2": 0.36, "N6": -1.08, "C7": 1.01, "C8": 0.01, "N12": -1.05, "C13": 0.35, "C17": 0.79, "O18": -1.11, "C19": 0.89, "O20": -1.11}, "work_function_eV": {"clean": 5.02, "with_it": 4.62}, "d_band_centre_of_the_bonded_atoms_when_clean_eV": -1.62, "largest_move_of_a_slab_atom_Å": 0.29, "wavenumbers_cm-1": "43i 42 49 55 61 74 78 84 91 121 144 176 193 197 209 230 241 268 335 337 387 390 402 420 436 465 529 549 563 782 916 1000 1044 1059 1066 1111 1131 1189 1341 1350 1373 1386 1403 1410 1421 1427 1438 1481 1500 1794 1954 2628 2794 2935 2944 2946 3004 3005 3014 3052", "structure_Å": "Rh1 0.00 0.00 2.01; C2 2.98 -0.45 3.17; H3 3.36 -0.91 2.21; H4 3.29 0.61 3.16; H5 3.49 -0.95 4.01; N6 1.56 -0.54 3.28; C7 0.90 -1.64 3.66; C8 1.52 -2.87 4.23; H9 1.83 -3.54 3.40; H10 2.41 -2.64 4.82; H11 0.81 -3.43 4.85; N12 -0.40 -1.48 3.38; C13 -1.36 -2.55 3.41; H14 -1.20 -3.30 2.60; H15 -2.37 -2.14 3.29; H16 -1.32 -3.09 4.38; C17 -1.73 0.97 1.95; O18 -2.43 1.38 2.81; C19 1.17 2.64 1.97; O20 1.31 2.91 3.09; Al(s) 1.08 -0.24 -0.13; Al(s) -1.39 -1.86 -0.01; Rh(s) -1.53 0.77 -0.05; Rh(s) 1.03 2.39 0.12"}}, "notes": ["Whatever has over nine atoms other than H is in a wider cell than the rest. Each energy is taken against its own cell's clean slab."], "run_times": ["a search for a fragment's poses with the learned potential PET-MAD (132 atoms): 2,529 s on 16 vCPUs (Intel Xeon).", "a search for a step's saddles with the learned potential PET-MAD (132 atoms): 1,734 s on 16 vCPUs (Intel Xeon).", "rev-vdW-DF2 search for a saddle and its ends in our DFT code, with the learned potential PET-MAD choosing the steps, 2 runs (132 atoms): 505 to 10,118 s each on 16 vCPUs (Intel Xeon).", "rev-vdW-DF2 relaxation of a slab in our DFT code (112 atoms): 67 s on 16 vCPUs (AMD EPYC).", "rev-vdW-DF2 single point on a slab in our DFT code, with a search for lower electronic states, 3 runs (112 to 132 atoms): 44 to 496 s each on 16 vCPUs (AMD EPYC).", "r²SCAN+rVV10 single point on a slab in our DFT code, with a search for lower electronic states, 2 runs (112 to 132 atoms): 207 to 368 s each on 16 vCPUs (AMD EPYC).", "optB88-vdW single point on a slab in our DFT code, with a search for lower electronic states, 2 runs (112 to 132 atoms): 58 to 65 s each on 16 vCPUs (AMD EPYC).", "RPBE single point on a slab in our DFT code, with a search for lower electronic states, 2 runs (112 to 132 atoms): 45 to 47 s each on 16 vCPUs (AMD EPYC).", "searches for saddles and their ends with a learned potential, and not DFT (132 atoms): 37 s on one shared H100.", "rev-vdW-DF2 force constants of an adsorbate by finite differences in our DFT code, 4 runs (132 atoms): 733 to 6,551 s each on 16 vCPUs (AMD EPYC, Intel Xeon)."]}